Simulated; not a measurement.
{"formula": "Cu2InBS4", "space_group": "I-4", "property": "electronic permittivity and Born charges", "method": {"name": "HSE06 perturbation theory, with the ions held, on the structure from r²SCAN", "program": "dft", "known_error": "In our tests of HSE06 on 19 crystals without moments, the electronic permittivity was typically 2% from the measured one, and at worst 35% too low."}, "notes": ["Those differ slightly, which adds to the error of any difference between the runs, and can by itself fail a check.", "The indices and the reflectance, at normal incidence, hold well below the gap and above the vibrations, and the polarisability is by Clausius and Mossotti's relation. A single permittivity is a mean over directions, and the single index and the reflectance follow from the mean electronic permittivity. The principal indices are listed lowest first, and the birefringence is their spread.", "Tensors have x along a and y in the plane of a and b, and a Born tensor is that of the atom at its site's listed position, with a row for each direction of the field. An element's sites are numbered in the structure's order.", "The structure's stability wasn't tested in HSE06.", "The remaining notes are on the crystal's structure and ground state.", "r²SCAN puts Cu's and Ag's filled d levels too high, so such a compound's gap is typically 0.6 to 1.1 eV too narrow, and can close."], "caution": "Some of these results are doubtful; see the notes after them.", "values": {"electronic_permittivity": 6.7, "refractive_index": 2.59, "principal_refractive_indices": [2.583, 2.583, 2.601], "birefringence": 0.018, "reflectance_below_the_gap": 0.196, "electronic_polarisability_Å3_per_formula_unit": 21.9, "electronic_permittivity_tensor": [[6.67, 0, 0], [0, 6.67, 0], [0, 0, 6.77]], "born_charges_e": [{"site": "Cu1", "mean": 0.7, "tensor": [[0.64, 0.11, 0], [-0.11, 0.64, 0], [0, 0, 0.82]]}, {"site": "Cu2", "mean": 0.79, "tensor": [[0.96, 0.01, 0], [-0.01, 0.96, 0], [0, 0, 0.46]]}, {"site": "In", "mean": 3.01, "tensor": [[2.89, 0.08, 0], [-0.08, 2.89, 0], [0, 0, 3.26]]}, {"site": "B", "mean": 1.89, "tensor": [[1.9, -0.35, 0], [0.35, 1.9, 0], [0, 0, 1.85]]}, {"site": "S", "mean": -1.6, "tensor": [[-1.68, 0.21, -0.62], [0.14, -1.52, 0.21], [-0.53, 0.19, -1.6]]}]}, "structure": {"cell": {"a": 5.22, "c": 10.256}, "sites": [["Cu", "2a", 0, 0, 0], ["Cu", "2c", 0, 0.5, 0.25], ["In", "2b", 0, 0, 0.5], ["B", "2d", 0, 0.5, 0.75], ["S", "8g", 0.2027, 0.2654, 0.8564]], "relaxed_in": "r²SCAN", "starting_structure": "a calculated one, made by putting other elements into a structure from the Materials Project or the Crystallography Open Database and relaxing it with the learned potential PET-OMat"}, "ground_state": {"method": "r²SCAN", "program": "dft", "energy_above_hull_meV_per_atom": 27, "magnetic_order": "none"}, "notes_on_the_results": {"notes": ["The field's k-mesh was a little too coarse. So HSE06's response is corrected by two thirds of the change that r²SCAN shows from that mesh to a converged one, since HSE06's electronic permittivity changed by about that share in our tests. Uncorrected, the mean electronic permittivity is 6.62."]}, "run_times": {"this_property": ["HSE06 single point (8 atoms, 32 k-points): 16 s on 16 vCPUs (AMD EPYC).", "HSE06 DFPT permittivity and Born charges with their ground state (8 atoms, 32 k-points): 4.3 min on 16 vCPUs (AMD EPYC).", "HSE06 DFPT permittivity and Born charges with their ground state (8 atoms, 128 k-points): 8.1 min on 32 vCPUs (AMD EPYC).", "r²SCAN DFPT permittivity and Born charges with their ground state (8 atoms, 32 k-points): 54 s on 4 vCPUs (AMD EPYC).", "r²SCAN DFPT permittivity and Born charges with their ground state (8 atoms, 128 k-points): 46 s on 16 vCPUs (AMD EPYC).", "r²SCAN DFPT permittivity and Born charges with their ground state (8 atoms, 5×5×5 k-mesh, further k-points of its own for the field's response): 50 s on 4 vCPUs (AMD EPYC 9R45).", "Together these used 5.9 vCPU-hours."]}}